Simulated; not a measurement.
{"formula": "Li2B2Se5", "space_group": "C2/c", "property": "relaxed structure and formation energy", "method": {"name": "r²SCAN", "program": "dft", "known_error": "On compounds other than oxides and halides in our tests, it missed measured formation enthalpies by 0.06 eV per atom and volumes by 1.6% on average. Its competing phases and elements may have used any of our builds. Put on one zero, their energies agreed within 0.13 meV per atom in nine of ten, but about one magnetic run in fifty ended in another state."}, "notes": ["A learned potential took the relaxation's first steps, and DFT finished it. No distortion of lower symmetry was looked for, except any that an order of spins or orbitals brings, so the crystal may be unstable against one.", "The hull is built from a list of measured and predicted phases of these elements, in the same method. Most of those were relaxed by a learned potential and then loosely by DFT, which in a few left the potential's cell as it was.", "A label such as Se1 counts that element's sites, in the structure's order.", "The formation energy is relative to bcc Li, α-rhombohedral B and trigonal Se.", "The gap in r²SCAN is typically 20 to 30% too narrow, by our tests."], "structure": {"cell": {"a": 10.71, "b": 5.333, "c": 12.472, "beta": 109.99}, "sites": [["Li", "8f", 0.1237, 0.0207, 0.4323], ["B", "8f", 0.141, 0.4475, 0.7077], ["Se", "4e", 0, 0.7543, 0.25], ["Se", "8f", 0.0655, 0.3384, 0.061], ["Se", "8f", 0.245, 0.3195, 0.3391]], "relaxed_in": "r²SCAN", "before_relaxation": {"source": "a measured one from the Crystallography Open Database", "space_group": "C2/c", "cell": {"a": 10.616, "b": 5.318, "c": 12.382, "beta": 109.96}, "sites": [["Li", "8f", 0.1261, 0.0177, 0.4321], ["B", "8f", 0.1412, 0.4453, 0.7076], ["Se", "4e", 0, 0.7582, 0.25], ["Se", "8f", 0.0653, 0.3398, 0.0606], ["Se", "8f", 0.2442, 0.3207, 0.3394]]}}, "values": {"formation_energy_eV_per_atom": -0.613, "energy_above_hull_meV_per_atom": 0, "cohesive_energy_eV_per_atom": 3.74, "band_gap_eV": 1.96, "gap_is_direct": false, "least_direct_gap_eV": 2.13, "density_g_per_cm3": 4.27, "volume_Å3_per_atom": 18.6, "magnetic_order": "none", "dimensions_of_bonding": 3, "is_polar": false, "nearest_neighbours_Å": {"B–Se": 2.05, "Li–Se": 2.57}, "neighbours": {"Li": "5 Se at 2.57 to 2.85 Å [LiSe₅ square pyramid]", "B": "4 Se at 2.05 to 2.09 Å", "Se1": "2 B at 2.06 Å (117° apart) and 2 Li at 2.62 Å", "Se2": "1 B at 2.07 Å, 1 Se at 2.41 Å and 2 Li at 2.66 and 2.71 Å", "Se3": "2 B at 2.05 and 2.09 Å (114° apart) and 2 Li at 2.57 and 2.85 Å"}, "shortest_distances_of_other_pairs_Å": {"Li–Li": 3.6}, "lowest_mixture_of_other_formulas": [{"formula": "BSe2", "space_group": "P2_1/c", "share_of_atoms": 0.667, "formation_energy_eV_per_atom": -0.194, "structure_is_from": "the Materials Project"}, {"formula": "Li2Se", "space_group": "Fm-3m", "share_of_atoms": 0.333, "formation_energy_eV_per_atom": -1.429, "structure_is_from": "the Materials Project"}], "energy_above_that_mixture_meV_per_atom": -8}, "measured": ["Measured at an unlisted temperature: a = 10.616 Å, b = 5.318 Å, c = 12.382 Å and β = 109.96° (Lindemann et al., Phosphorus, sulfur, and silicon and the related elements, 2001; COD 1510746). The relaxed volume is 1.9% larger. In the measured cell, the relaxed fractional coordinates put every atom within 0.04 Å of its measured place.", "Measured: volume 18.25 Å³/atom (diffraction)."], "notes_on_the_results": {"notes": ["Through its 5 Se, Li shares edges with 2 Li, and corners with 1 Li (Li–Se–Li 114°) and 8 B. Through its 4 Se, B shares corners with 8 Li and 3 B (B–Se–B 114 to 117°).", "Another structure of this formula, one built by analogy with a form of Li₂B₂S₅, in space group Cmcm, lies 16 meV per atom above the crystal.", "The relaxed crystal is itself among the listed phases, one from the Materials Project, and the Materials Project or the COD lists a sample in its space group.", "No moments survive from a start with parallel spins.", "The band gap is indirect, from Γ to the zone-boundary point k = (1, 0, 0). The least direct gap lies at a point near k = (0.87, 0, 0.05). Here k is in the reciprocal axes of the conventional cell."]}, "run_times": {"relaxation_and_ground_state": ["r²SCAN single point (18 atoms, 36 k-points, spin-polarised): 24 s on 4 vCPUs (AMD EPYC).", "r²SCAN single point (18 atoms, 128 k-points): 8 s on 16 vCPUs (AMD EPYC).", "r²SCAN relaxation (18 atoms, 36 k-points, 5 steps): 9 s on 16 vCPUs (AMD EPYC).", "r²SCAN single point with band energies (18 atoms, 36 k-points, bands at 73 k-points): 10 s on 16 vCPUs (AMD EPYC).", "r²SCAN single point with band energies, 2 runs (18 atoms, 36 k-points): 12 s (bands at 11 k-points) and 16 s (bands at 10 k-points) on 4 vCPUs (AMD EPYC).", "Together these used 11 vCPU-minutes."]}}